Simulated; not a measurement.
{"formula": "TaPt3", "space_group": "P2_1/m", "property": "formation and cohesive energy", "units": {"formation energy": "eV per atom", "cohesive energy": "eV per atom"}, "notes": ["The measured volume is a single paper's, mostly at room temperature, and other papers' can differ from it by 1 or 2%.", "These energies are for 0 K, without zero-point motion, and without spin–orbit coupling unless their method names it.", "The starting structure is a measured one from the Crystallography Open Database, with 16 atoms in the primitive cell.", "A method without structure_from relaxed the crystal itself. Its time sums all of its runs on this crystal, with any search of magnetic orders. A method with structure_from starts from that ground state, whose runs its time leaves out, and so does one with relaxed_again_from, which then relaxes the crystal by its own method. Runs on elements and free atoms, which many crystals share, are mostly left out too. Machines differ, so like runs' times can differ severalfold. K-points are counted before symmetry."], "calculated": {"learned potentials": [{"method": "MACE-MPA-0 (a learned potential that was trained on PBE), at its own relaxed structure and not DFT's", "program": "UPET 0.3.1; MACE 0.3.16; ASE 3.30", "values": {"formation energy": -0.721}, "vCPU_hours": 0.29, "longest_run": "The learned potentials MACE-MPA-0, PET-MAD, PET-OMat and PET-OMATPES, relaxation in each (1 atom): 28 s on 4 vCPUs (AMD EPYC)", "time_is_shared_with": ["PET-MAD", "PET-OMATPES", "PET-OMat"]}, {"method": "PET-MAD (a learned potential that was trained on r²SCAN), at its own relaxed structure and not DFT's", "program": "UPET 0.3.1; MACE 0.3.16; ASE 3.30", "values": {"formation energy": -0.762}, "vCPU_hours": 0.29, "longest_run": "The learned potentials MACE-MPA-0, PET-MAD, PET-OMat and PET-OMATPES, relaxation in each (1 atom): 28 s on 4 vCPUs (AMD EPYC)", "time_is_shared_with": ["PET-OMATPES", "PET-OMat", "MACE-MPA-0"]}, {"method": "PET-OMat (a learned potential that was trained on PBE), at its own relaxed structure and not DFT's", "program": "UPET 0.3.1; MACE 0.3.16; ASE 3.30", "values": {"formation energy": -0.73}, "vCPU_hours": 0.29, "longest_run": "The learned potentials MACE-MPA-0, PET-MAD, PET-OMat and PET-OMATPES, relaxation in each (1 atom): 28 s on 4 vCPUs (AMD EPYC)", "time_is_shared_with": ["PET-MAD", "PET-OMATPES", "MACE-MPA-0"]}, {"method": "PET-OMATPES (a learned potential that was trained on r²SCAN), at its own relaxed structure and not DFT's", "program": "UPET 0.3.1; MACE 0.3.16; ASE 3.30", "values": {"formation energy": -0.773}, "vCPU_hours": 0.29, "longest_run": "The learned potentials MACE-MPA-0, PET-MAD, PET-OMat and PET-OMATPES, relaxation in each (1 atom): 28 s on 4 vCPUs (AMD EPYC)", "time_is_shared_with": ["PET-MAD", "PET-OMat", "MACE-MPA-0"]}], "the local density approximation": [{"method": "LDA", "program": "our DFT code", "notes": ["Its PAW files were made for PBE, and in tests two programs' LDA formation energies typically differed by 0.01 eV per atom, and by 0.02 in oxides."], "values": {"formation energy": -0.75}, "volume_above_measured_percent": -1.7, "vCPU_hours": 0.33, "longest_run": "Our DFT code, LDA single point (16 atoms, 48 k-points, spin-polarised): 17 s on 4 vCPUs (Intel Xeon)"}], "GGAs": [{"method": "AM05", "program": "VASP 6.6.1", "values": {"formation energy": -0.739}, "volume_above_measured_percent": -0.6}, {"method": "BLYP", "program": "our DFT code", "values": {"formation energy": -0.699}, "volume_above_measured_percent": 9.0, "vCPU_hours": 1.1, "longest_run": "Our DFT code, BLYP single point with band energies (16 atoms, 168 k-points, bands at 267 k-points): 67 s on 16 vCPUs (Intel Xeon)"}, {"method": "PBE", "program": "VASP 6.6.1", "values": {"formation energy": -0.72}, "volume_above_measured_percent": 3.7}, {"method": "PBE", "program": "our DFT code", "values": {"formation energy": -0.721}, "volume_above_measured_percent": 3.7, "vCPU_hours": 0.8, "longest_run": "Our DFT code, PBE single point (16 atoms, 120 k-points, spin-polarised, light settings): 25 s on 16 vCPUs (Intel Xeon)"}, {"method": "PBEsol", "program": "our DFT code", "values": {"formation energy": -0.742}, "volume_above_measured_percent": 0.2, "vCPU_hours": 0.47, "longest_run": "Our DFT code, PBEsol single point (16 atoms, 400 k-points): 42 s on 16 vCPUs (Intel Xeon)"}, {"method": "PBEsol", "program": "VASP 6.6.1", "values": {"formation energy": -0.742}, "volume_above_measured_percent": 0.1}, {"method": "revPBE", "program": "our DFT code", "values": {"formation energy": -0.715}, "volume_above_measured_percent": 4.9, "vCPU_hours": 0.78, "longest_run": "Our DFT code, revPBE single point (16 atoms, 36 k-points, spin-polarised): 30 s on 4 vCPUs (Intel Xeon)"}, {"method": "RPBE", "program": "our DFT code", "values": {"formation energy": -0.713}, "volume_above_measured_percent": 5.3, "vCPU_hours": 0.76, "longest_run": "Our DFT code, RPBE relaxation (16 atoms, 168 k-points, 6 steps): 35 s on 16 vCPUs (Intel Xeon)"}], "GGAs with dispersion forces": [{"method": "BEEF-vdW", "program": "VASP 6.6.1", "values": {"formation energy": -0.684}, "volume_above_measured_percent": 4.9, "notes_on_the_results": {"notes": ["Its formation energy is from bcc Ta (space group Im-3m) and fcc Pt (space group Fm-3m, ferromagnetic in BEEF-vdW, unlike the real metal)."]}}, {"method": "optB86b-vdW", "program": "VASP 6.6.1", "values": {"formation energy": -0.73}, "volume_above_measured_percent": 2.0}, {"method": "optB88-vdW", "program": "VASP 6.6.1", "values": {"formation energy": -0.722}, "volume_above_measured_percent": 4.0}, {"method": "PBE+D3", "program": "our DFT code", "values": {"formation energy": -0.735}, "volume_above_measured_percent": 0.7, "vCPU_hours": 0.58, "longest_run": "Our DFT code, PBE+D3 single point (16 atoms, 400 k-points): 47 s on 16 vCPUs (Intel Xeon)"}, {"method": "rev-vdW-DF2", "program": "VASP 6.6.1", "values": {"formation energy": -0.729}, "volume_above_measured_percent": 2.2}, {"method": "revPBE+D3", "program": "our DFT code", "values": {"formation energy": -0.739}, "volume_above_measured_percent": -0.8, "vCPU_hours": 0.26, "longest_run": "Our DFT code, revPBE+D3 single point (16 atoms, 36 k-points, spin-polarised): 23 s on 4 vCPUs (Intel Xeon)"}, {"method": "rVV10", "program": "VASP 6.6.1", "values": {"formation energy": -0.684}, "volume_above_measured_percent": 6.9}, {"method": "vdW-DF-cx", "program": "VASP 6.6.1", "values": {"formation energy": -0.738}, "volume_above_measured_percent": 0.7}, {"method": "vdW-DF2", "program": "VASP 6.6.1", "values": {"formation energy": -0.648}, "volume_above_measured_percent": 12.9}, {"method": "vdW-DF3-opt2", "program": "VASP 6.6.1", "values": {"formation energy": -0.731}, "volume_above_measured_percent": 1.9}, {"method": "BEEF-vdW, with its ensemble's spread", "program": "VASP 6.6.1", "relaxed_again_from": "r²SCAN", "uncertainty_of_the_calculation": {"formation energy": 0.11}, "values": {"formation energy": -0.684}}], "meta-GGAs": [{"method": "LAK", "program": "VASP 6.6.1", "values": {"formation energy": -0.731}, "volume_above_measured_percent": 5.0, "notes_on_the_results": {"notes": ["Its formation energy is from bcc Ta (space group Im-3m) and fcc Pt (space group Fm-3m, ferromagnetic in LAK, unlike the real metal)."]}}, {"method": "MS2", "program": "VASP 6.6.1", "values": {"formation energy": -0.744}, "volume_above_measured_percent": -0.6}, {"method": "OFR2", "program": "VASP 6.6.1", "notes": ["In our tests this functional took one or more elements, which it isn't run on, to energies that seem too low by over 0.1 eV per atom. A compound could do the same."], "values": {"formation energy": -0.742}, "volume_above_measured_percent": 0.4}, {"method": "revTPSS", "program": "VASP 6.6.1", "notes": ["In our tests this functional took one or more elements, which it isn't run on, to energies that seem too low by over 0.1 eV per atom. A compound could do the same."], "values": {"formation energy": -0.728}, "volume_above_measured_percent": 0.0}, {"method": "r²SCAN", "program": "our DFT code", "values": {"formation energy": -0.769, "cohesive energy": 7.02}, "volume_above_measured_percent": 1.6, "vCPU_hours": 0.44, "H100_GPU_hours": 0.0012, "longest_run": "Our DFT code, r²SCAN relaxation (16 atoms, 168 k-points, 5 steps): 72 s on 4 vCPUs (Intel Xeon 6975P-C)"}, {"method": "r²SCAN", "program": "VASP 6.6.1", "values": {"formation energy": -0.769, "cohesive energy": 6.98}, "volume_above_measured_percent": 1.5}, {"method": "r²SCAN", "program": "ABINIT 10.8.3", "values": {"formation energy": -0.772}, "volume_above_measured_percent": 2.1}, {"method": "r²SCAN+D3", "program": "our DFT code", "values": {"formation energy": -0.777}, "volume_above_measured_percent": 0.3, "vCPU_hours": 0.66, "longest_run": "Our DFT code, r²SCAN+D3 relaxation (16 atoms, 400 k-points, 5 steps): 75 s on 16 vCPUs (Intel Xeon)"}, {"method": "r²SCAN+D4", "program": "our DFT code", "values": {"formation energy": -0.766}, "volume_above_measured_percent": 1.0, "vCPU_hours": 0.69, "longest_run": "Our DFT code, r²SCAN+D4 single point (16 atoms, 140 k-points, spin-polarised, light settings): 39 s on 16 vCPUs (Intel Xeon)"}, {"method": "r²SCAN+rVV10", "program": "our DFT code", "values": {"formation energy": -0.775, "cohesive energy": 7.45}, "volume_above_measured_percent": 0.6, "vCPU_hours": 0.75, "longest_run": "Our DFT code, r²SCAN+rVV10 single point with band energies (16 atoms, 192 k-points, bands at 261 k-points): 73 s on 16 vCPUs (Intel Xeon)"}, {"method": "r²SCAN-L", "program": "VASP 6.6.1", "notes": ["In our tests this functional took one or more elements, which it isn't run on, to energies that seem too low by over 0.1 eV per atom. A compound could do the same."], "values": {"formation energy": -0.701}, "volume_above_measured_percent": 3.8}, {"method": "SCAN", "program": "VASP 6.6.1", "values": {"formation energy": -0.836}, "volume_above_measured_percent": -0.7, "notes_on_the_results": {"notes": ["Its formation energy is from bcc Ta (space group Im-3m) and fcc Pt (space group Fm-3m, ferromagnetic in SCAN, unlike the real metal)."]}}, {"method": "r²SCAN+rVV10, corrected for spin–orbit coupling", "program": "our DFT code", "structure_from": "r²SCAN+rVV10", "spin_orbit_shift_from": {"formation energy": "r²SCAN+rVV10+SOC in our DFT code", "cohesive energy": "r²SCAN+rVV10+SOC in our DFT code"}, "values": {"formation energy": -0.756, "cohesive energy": 6.92}, "vCPU_hours": 0.71, "longest_run": "Our DFT code, r²SCAN+rVV10+SOC single point with density of states (16 atoms, 72 k-points, 576-point k-mesh for the density of states): 2.7 min on 16 vCPUs (Intel Xeon)"}, {"method": "r²SCAN, corrected for spin–orbit coupling", "program": "our DFT code", "structure_from": "r²SCAN", "spin_orbit_shift_from": {"formation energy": "r²SCAN+SOC in our DFT code", "cohesive energy": "r²SCAN+SOC in our DFT code"}, "values": {"formation energy": -0.75, "cohesive energy": 6.49}, "vCPU_hours": 0.31, "longest_run": "Our DFT code, r²SCAN+SOC single point with density of states (16 atoms, 72 k-points, 576-point k-mesh for the density of states): 70 s on 16 vCPUs (AMD EPYC)"}], "hybrid functionals": [{"method": "B3LYP", "program": "our DFT code", "values": {"formation energy": -0.833}, "volume_above_measured_percent": 5.5, "vCPU_hours": 16, "H100_GPU_hours": 0.0012, "longest_run": "Our DFT code, B3LYP relaxation (16 atoms, 60 k-points, 7 steps): 28 min on 16 vCPUs (Intel Xeon)", "notes_on_the_results": {"notes": ["Its formation energy is from bcc Ta (space group Im-3m) and fcc Pt (space group Fm-3m, ferromagnetic in the lowest state that our search found in B3LYP, unlike the real metal)."]}}, {"method": "HSE06", "program": "our DFT code", "values": {"formation energy": -0.858}, "volume_above_measured_percent": 0.8, "vCPU_hours": 6.9, "H100_GPU_hours": 0.0012, "longest_run": "Our DFT code, HSE06 relaxation (16 atoms, 60 k-points, 5 steps): 6.3 min on 16 vCPUs (AMD EPYC)", "notes_on_the_results": {"notes": ["Its formation energy is from bcc Ta (space group Im-3m) and fcc Pt (space group Fm-3m, ferromagnetic in the lowest state that our search found in HSE06, unlike the real metal; the moments lower it by about 40 meV per atom)."]}}, {"method": "HSE06", "program": "VASP 6.6.1", "values": {"formation energy": -0.865}, "volume_above_measured_percent": 0.5, "notes_on_the_results": {"notes": ["Its formation energy is from bcc Ta (space group Im-3m) and fcc Pt (space group Fm-3m, ferromagnetic in the lowest state that our search found in HSE06, unlike the real metal; the moments lower it by about 40 meV per atom)."]}}, {"method": "HSE06+D3", "program": "our DFT code", "values": {"formation energy": -0.887}, "volume_above_measured_percent": -2.9, "vCPU_hours": 10.0, "longest_run": "Our DFT code, HSE06+D3 relaxation (16 atoms, 60 k-points, 6 steps): 22 min on 16 vCPUs (Intel Xeon)", "notes_on_the_results": {"notes": ["Its formation energy is from bcc Ta (space group Im-3m) and fcc Pt (space group Fm-3m, ferromagnetic in the lowest state that our search found in HSE06+D3, unlike the real metal; the moments lower it by about 40 meV per atom)."]}}, {"method": "HSEsol", "program": "our DFT code", "values": {"formation energy": -0.875}, "volume_above_measured_percent": -1.2, "vCPU_hours": 5.5, "H100_GPU_hours": 0.0012, "longest_run": "Our DFT code, HSEsol relaxation (16 atoms, 60 k-points, 6 steps): 7.2 min on 16 vCPUs (AMD EPYC)", "notes_on_the_results": {"notes": ["Its formation energy is from bcc Ta (space group Im-3m) and fcc Pt (space group Fm-3m, ferromagnetic in the lowest state that our search found in HSEsol, unlike the real metal)."]}}, {"method": "PBE0", "program": "our DFT code", "values": {"formation energy": -0.886}, "volume_above_measured_percent": 0.9, "vCPU_hours": 13, "H100_GPU_hours": 0.0012, "longest_run": "Our DFT code, PBE0 relaxation (16 atoms, 60 k-points, 5 steps): 13 min on 16 vCPUs (AMD EPYC)", "notes_on_the_results": {"notes": ["Its formation energy is from bcc Ta (space group Im-3m) and fcc Pt (space group Fm-3m, ferromagnetic in the lowest state that our search found in PBE0, unlike the real metal)."]}}, {"method": "r²SCANh", "program": "our DFT code", "values": {"formation energy": -0.834}, "volume_above_measured_percent": 0.8, "vCPU_hours": 6.6, "H100_GPU_hours": 0.0012, "longest_run": "Our DFT code, r²SCANh relaxation (16 atoms, 60 k-points, 5 steps): 9.9 min on 16 vCPUs (AMD EPYC)", "notes_on_the_results": {"notes": ["Its formation energy is from bcc Ta (space group Im-3m) and fcc Pt (space group Fm-3m, ferromagnetic in the lowest state that our search found in r²SCANh, unlike the real metal)."]}}, {"method": "HSE06, corrected for spin–orbit coupling", "program": "our DFT code", "structure_from": "HSE06", "spin_orbit_shift_from": {"formation energy": "r²SCAN+SOC in our DFT code"}, "values": {"formation energy": -0.839}, "vCPU_hours": 0.19, "longest_run": "Our DFT code, r²SCAN+SOC single point with density of states (16 atoms, 72 k-points, 576-point k-mesh for the density of states): 43 s on 16 vCPUs (AMD EPYC)", "notes_on_the_results": {"notes": ["Its formation energy is from bcc Ta (space group Im-3m) and fcc Pt (space group Fm-3m, ferromagnetic in the lowest state that our search found in HSE06, unlike the real metal; the moments lower it by about 40 meV per atom)."]}}], "the RPA": [{"method": "RPA", "program": "VASP 6.6.1", "structure_from": "r²SCAN", "uncertainty_of_the_calculation": {"formation energy": 0.03, "cohesive energy": 0.21}, "notes": ["The RPA's orbitals, r²SCAN's and not PBEsol's, were chosen here partly because they matched measured energies and volumes slightly better, in tests that may have included this crystal."], "values": {"formation energy": -0.76, "cohesive energy": 6.96}}]}, "without_a_value": [{"methods": ["AFQMC on cohesion, on r²SCAN in our DFT code"], "why": "Our set-up doesn't run it: AFQMC isn't set up for Ta, for want of an atomic dataset with which its Hartree–Fock and RPA parts are known to be sound."}, {"methods": ["diffusion Monte Carlo on cohesion, on r²SCAN in our DFT code"], "why": "Our set-up doesn't run it: As it's set up here, diffusion Monte Carlo takes only an insulator without moments, and this crystal isn't one."}]}